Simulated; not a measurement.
{"formula": "HfV3Ga2N2", "space_group": "P3m1", "property": "relaxed structure and formation energy", "method": {"name": "r²SCAN", "program": "dft", "known_error": "On magnetic metals in our tests, it missed measured formation enthalpies by 0.08 eV per atom and volumes by 2% on average. Its competing phases and elements may have used any of our builds. Put on one zero, their energies agreed within 0.13 meV per atom in nine of ten, but about one magnetic run in fifty ended in another state."}, "notes": ["A learned potential took the relaxation's first steps, and DFT finished it. No distortion of lower symmetry was looked for, except any that an order of spins or orbitals brings, so the crystal may be unstable against one.", "The values with spin–orbit coupling rest on a further run, with no atom moved and the spins started along c. All the others leave it out.", "The hull is built from a list of measured and predicted phases of these elements, in the same method. Most of those were relaxed by a learned potential and then loosely by DFT, which in a few left the potential's cell as it was.", "In our tests the cohesive energies of 22 transition metals missed by 0.4 eV per atom on average, and a compound carries its elements' errors in proportion.", "The states at the Fermi level are averaged over about 0.1 eV.", "A label such as V1 counts that element's sites, in the structure's order.", "Our list of phases has no other structure of this formula, so none was compared.", "r²SCAN can give a metal moments that are too large, or that the real one lacks, and can choose the wrong order."], "caution": "Some of these results are doubtful; see the notes after them.", "values": {"formation_energy_eV_per_atom": -0.898, "energy_above_hull_meV_per_atom": 106, "cohesive_energy_eV_per_atom": 5.35, "band_gap_eV": 0.0, "states_at_fermi_level_per_eV_per_atom": 0.55, "unenhanced_sommerfeld_coefficient_mJ_per_K2_per_mol_of_atoms": 1.29, "density_g_per_cm3": 8.18, "volume_Å3_per_atom": 12.65, "magnetic_order": "antiferromagnetic", "kind_of_order_is_decided_in_this_method": false, "net_moment_μB_per_formula_unit": 0.0, "formation_energy_with_spin_orbit_eV_per_atom": -0.898, "band_gap_with_spin_orbit_eV": 0.0, "states_at_fermi_level_with_spin_orbit_per_eV_per_atom": 0.55, "dimensions_of_bonding": 3, "is_polar": true, "nearest_neighbours_Å": {"V–N": 2.01, "Hf–N": 2.2, "V–Ga": 2.69}, "neighbours": {"Hf": "3 N at 2.20 Å, 3 Ga at 2.87 Å, 3 V at 2.97 Å and 6 Hf at 3.00 Å", "V1 and V2": "3 N at 2.01 to 2.02 Å, 3 Ga at 2.69 to 2.71 Å and 9 V at 2.69 to 3.00 Å", "V3": "3 N at 2.03 Å, 3 Ga at 2.71 Å, 3 Hf at 2.97 Å and 6 V at 3.00 Å", "Ga1": "6 V at 2.71 Å and 6 Ga at 3.00 Å [anticuboctahedron]", "Ga2": "3 V at 2.69 Å, 3 Hf at 2.87 Å and 6 Ga at 3.00 Å [anticuboctahedron]", "N1": "6 V (3 at 2.01 and 3 at 2.02 Å) [NV₆ octahedron, angles 84 to 96°]", "N2": "3 V at 2.03 Å and 3 Hf at 2.20 Å [NV₃Hf₃ octahedron, angles 86 to 95°]"}, "lowest_mixture_of_other_formulas": [{"formula": "V2N", "space_group": "P-31m", "share_of_atoms": 0.375, "formation_energy_eV_per_atom": -1.094, "structure_is_from": "the Materials Project"}, {"formula": "V2Ga5", "space_group": "P4/mbm", "share_of_atoms": 0.292, "formation_energy_eV_per_atom": -0.305, "structure_is_from": "the Materials Project"}, {"formula": "HfN", "space_group": "P6_3/mmc", "share_of_atoms": 0.25, "formation_energy_eV_per_atom": -1.918, "structure_is_from": "OQMD"}, {"formula": "VGa", "space_group": "P4/mmm", "share_of_atoms": 0.083, "formation_energy_eV_per_atom": -0.301, "structure_is_by_analogy": true}], "energy_above_that_mixture_meV_per_atom": 106}, "structure": {"cell": {"a": 2.998, "c": 13.005}, "sites": [["Hf", "1a", 0, 0, 0], ["V", "1a", 0, 0, 0.3346], ["V", "1b", "1/3", "2/3", 0.4933], ["V", "1b", "1/3", "2/3", 0.8139], ["Ga", "1a", 0, 0, 0.6533], ["Ga", "1b", "1/3", "2/3", 0.1764], ["N", "1c", "2/3", "1/3", 0.4138], ["N", "1c", "2/3", "1/3", 0.8952]], "relaxed_in": "r²SCAN", "before_relaxation": {"source": "a calculated one from the Open Quantum Materials Database", "space_group": "P3m1", "cell": {"a": 3.006, "c": 12.961}, "sites": [["Hf", "1a", 0, 0, 0], ["V", "1a", 0, 0, 0.3378], ["V", "1b", "1/3", "2/3", 0.4962], ["V", "1b", "1/3", "2/3", 0.8157], ["Ga", "1a", 0, 0, 0.6562], ["Ga", "1b", "1/3", "2/3", 0.1786], ["N", "1c", "2/3", "1/3", 0.4167], ["N", "1c", "2/3", "1/3", 0.8961]]}}, "notes_on_the_results": {"notes": ["Through its 3 N, Hf shares edges with 3 V, and corners with 6 Hf (Hf–N–Hf 86°) and 3 V. Through their 3 N, V1 and V2 each share edges with 3 V, and corners with 9 V (V–N–V 96 to 180°). Through its 3 N, V3 shares edges with 3 Hf, and corners with 3 Hf and 6 V (V–N–V 95°). That count leaves out Ga.", "The formation energy is relative to hcp Hf, bcc V, α-Ga and N₂ molecules.", "The HfN in the mixture lies 39 meV per atom below a measured form, which is in space group Fm-3m (COD 1539063).", "The magnetic order is undecided, since the lowest states are too close to rank with confidence.", "In its magnetic order, a distortion shifts atoms by up to 0.01 Å, which is averaged out in the structure that is given."]}, "run_times": {"relaxation_and_ground_state": ["The learned potential PET-OMat, first guess at the structure, which DFT may not use (8 atoms): 10 s on 4 vCPUs (AMD EPYC).", "r²SCAN single point, 9 runs (8 atoms): from 9 s (441 k-points, light settings) to 27 s (676 k-points, spin-polarised, light settings) on 4 vCPUs (AMD EPYC), summing to 2.8 min.", "r²SCAN single point, 16 runs (spin-polarised): from 14 s (8 atoms, 1,024 k-points) to 1.8 min (16 atoms, 384 k-points, light settings) on 16 vCPUs (AMD EPYC), summing to 12 min.", "r²SCAN relaxation, 5 runs (spin-polarised): from 13 s (8 atoms, 432 k-points, 5 steps) to 43 s (16 atoms, 180 k-points, 7 steps) on 16 vCPUs (AMD EPYC), summing to 2.0 min.", "r²SCAN single point with band energies (16 atoms, 512 k-points, bands at 315 k-points, spin-polarised): 99 s on 16 vCPUs (AMD EPYC).", "r²SCAN single point with density of states (16 atoms, 100 k-points, 800-point k-mesh for the density of states, spin-polarised): 46 s on 16 vCPUs (AMD EPYC).", "r²SCAN+SOC single point with density of states (16 atoms, 100 k-points, 800-point k-mesh for the density of states): 2.2 min on 16 vCPUs (AMD EPYC).", "Together these used 5.2 vCPU-hours."]}}